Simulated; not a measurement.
{"formula": "Ag2Cu3F8", "space_group": "C2/m", "property": "relaxed structure and formation energy", "method": {"name": "r²SCAN", "program": "dft", "known_error": "On oxides and halides in our tests, it missed measured formation enthalpies by 0.07 eV per atom and volumes by 1% on average. Its competing phases and elements may have used any of our builds. Put on one zero, their energies agreed within 0.13 meV per atom in nine of ten, but about one magnetic run in fifty ended in another state."}, "notes": ["DFT took every step of the relaxation. No distortion of lower symmetry was looked for, except any that an order of spins or orbitals brings, so the crystal may be unstable against one.", "The hull is built from a list of measured and predicted phases of these elements, in the same method. Most of those were relaxed by a learned potential and then loosely by DFT, which in a few left the potential's cell as it was.", "In our tests the cohesive energies of 22 transition metals missed by 0.4 eV per atom on average, and a compound carries its elements' errors in proportion.", "A label such as Cu1 counts that element's sites, in the structure's order.", "The formation energy is relative to fcc Ag, fcc Cu and F₂ molecules.", "Our list of phases has no other structure of this formula, so none was compared.", "r²SCAN can choose the wrong magnetic order, or give one to a crystal that really has none."], "caution": "Some of these results are doubtful; see the notes after them.", "structure": {"cell": {"a": 10.595, "b": 5.865, "c": 5.762, "beta": 95.92}, "sites": [["Ag", "4i", 0.2774, 0, 0.9935], ["Cu", "2a", 0, 0, 0], ["Cu", "4h", 0, 0.2513, 0.5], ["F", "4i", 0.1025, 0, 0.6411], ["F", "4i", 0.3963, 0, 0.371], ["F", "8j", 0.0987, 0.2246, 0.1708]], "relaxed_in": "r²SCAN", "before_relaxation": {"source": "a calculated one from the Alexandria database", "space_group": "C2/m", "cell": {"a": 10.632, "b": 6.08, "c": 5.748, "beta": 97.4}, "sites": [["Ag", "4i", 0.2793, 0, 0.9782], ["Cu", "2a", 0, 0, 0], ["Cu", "4h", 0, 0.2514, 0.5], ["F", "4i", 0.1056, 0, 0.6478], ["F", "4i", 0.397, 0, 0.3573], ["F", "8j", 0.0996, 0.222, 0.1794]]}}, "values": {"formation_energy_eV_per_atom": -1.571, "energy_above_hull_meV_per_atom": 66, "cohesive_energy_eV_per_atom": 3.45, "band_gap_eV": 0.79, "gap_is_direct": false, "least_direct_gap_eV": 0.84, "density_g_per_cm3": 5.21, "volume_Å3_per_atom": 13.7, "magnetic_order": "ferromagnetic", "kind_of_order_is_decided_in_this_method": false, "net_moment_μB_per_formula_unit": 3.0, "dimensions_of_bonding": 3, "is_polar": false, "nearest_neighbours_Å": {"Cu–F": 1.89, "Ag–F": 2.34}, "neighbours": {"Ag": "6 F (2 at 2.34, 1 at 2.40 and 3 at 2.60 Å), 1 Cu at 2.94 Å and 2 Ag at 2.99 Å [AgF₆ octahedron, uneven bonds, angles 61 to 106°]", "Cu1": "6 F (4 at 1.89 and 2 at 2.43 Å) and 2 Ag at 2.94 Å", "Cu2": "6 F (2 at 1.93, 2 at 1.96 and 2 at 2.26 Å) [CuF₆ octahedron, uneven bonds, angles 82 to 98°]", "F1": "3 Cu (2 at 1.96 and 1 at 2.43 Å, the nearest two 98° apart) and 1 Ag at 2.60 Å", "F2": "2 Cu at 1.93 Å (98° apart) and 1 Ag at 2.40 Å", "F3": "2 Cu at 1.89 and 2.26 Å and 2 Ag at 2.34 and 2.60 Å"}, "shortest_distances_of_other_pairs_Å": {"Cu–Cu": 2.92}, "lowest_mixture_of_other_formulas": [{"formula": "AgCuF3", "space_group": "P-1", "share_of_atoms": 0.769, "formation_energy_eV_per_atom": -1.578, "structure_is_from": "the Materials Project"}, {"formula": "CuF2", "space_group": "P2_1/c", "share_of_atoms": 0.231, "formation_energy_eV_per_atom": -1.833, "structure_is_from": "the Materials Project"}], "energy_above_that_mixture_meV_per_atom": 66}, "notes_on_the_results": {"notes": ["Another state ties with parallel spins, which are shown by convention.", "The lowest orders that were compared lie within 1 meV per magnetic atom of each other, so in this method the crystal would order only below about 10 K, if at all, unless other pairs of spins couple more strongly.", "Through its 6 F, Ag shares a face with 1 Cu, edges with 2 Ag, and corners with 10 Cu. Through its 6 F, Cu1 shares faces with 2 Ag, edges with 4 Cu, and corners with 4 Ag. Through its 6 F, Cu2 shares edges with 4 Cu, and corners with 8 Ag.", "Started from a learned potential's guess instead, DFT relaxes the crystal into another form, which isn't clearly lower.", "The magnetic order is undecided, since the lowest states are too close to rank with confidence.", "The gap depends on the order: in r²SCAN and on the same k-points, another state, with opposed spins and no net moment, has a gap that is 0.10 eV wider.", "The band gap is indirect, from the zone-boundary point k = (1, 0, −0.5) to a point near k = (0, 0.25, 0.5). Both edges of the gap belong to the minority spin. The least direct gap within one spin lies at a point near k = (0.52, 0, 0.29). Here k is in the reciprocal axes of the conventional cell.", "Without a U, the gap in r²SCAN of a compound with moments on an open d shell can be several times too narrow."]}, "run_times": {"relaxation_and_ground_state": ["The learned potential PET-MAD, first guess at the structure, which DFT may not use (13 atoms): 12 s on 4 vCPUs (AMD EPYC).", "r²SCAN single point, 9 runs (13 atoms): from 12 s (96 k-points, light settings) to 22 s (96 k-points, spin-polarised, light settings) on 4 vCPUs, summing to 2.4 min.", "r²SCAN single point, 37 runs (spin-polarised): from 7 s (13 atoms, 5×5×5 k-mesh, light settings) to 38 s (26 atoms, 108 k-points) on 16 vCPUs (AMD EPYC), summing to 9.4 min.", "r²SCAN relaxation, 4 runs (13 atoms, spin-polarised): from 9 s (96 k-points, 2 steps) to 45 s (245 k-points, 9 steps) on 16 vCPUs (AMD EPYC), summing to 91 s.", "r²SCAN single point with band energies, 3 runs (13 atoms, 256 k-points, spin-polarised): from 14 s (bands at 10 k-points) to 26 s (bands at 207 k-points) on 16 vCPUs (AMD EPYC), summing to 57 s.", "Together these used 3.3 vCPU-hours."]}}